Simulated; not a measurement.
{"formula": "C18H16N2S4", "space_group": "P2_1/c", "property": "orbital make-up of the electronic states", "method": {"name": "r²SCAN+rVV10, with Löwdin's projections of the states", "program": "our DFT code", "known_error": "In our tests on 61 crystals, our DFT code and VASP agreed within 0.05 eV on a centre and 1 point on a share nine times in ten, but another choice of orbitals often changes a share by 10 to 60% of itself, and typically moves a centre by 0.1 eV, or by 0.3 for an early metal's d and 0.7 for a metal's p."}, "notes": ["Our DFT code projects the states on free atoms' orbitals, made orthogonal by Löwdin's method, and our own script averages over energy, so counts and shares are approximate.", "A shell's centre is the mean energy of the middle 80% of its filled states, over all its element's atoms, and its marks are the means around their 10% and 90% points. Its count includes its share of the bonds, so a formally empty shell has one too.", "Energies are from the valence-band top, and states are counted down to −12 eV. A shell may have gaps between its marks, so its centre is a mean and needn't be a level. Weight in a distant band can pull a mark far out, and the centre too.", "The shares of the highest filled and the lowest empty state are means over any states that are degenerate with them. Those within 0.3 eV can differ, since a flatter band nearby can outweigh that state.", "The rest of the states lies in shells that aren't named, such as most elements' outer s, or in no orbital, as between the atoms.", "The remaining notes are on the crystal's structure and ground state.", "In a crystal of molecules, the gap in r²SCAN+rVV10 was typically 35 to 45% narrower than by G₀W₀ in our tests."], "caution": "Some of these results are doubtful; see the notes after them.", "values": {"filled_shells": {"C 2p": {"electrons_per_atom": 2.8, "centre_eV": -5.03, "lower_mark_eV": -9.2, "upper_mark_eV": -1.4}, "H 1s": {"electrons_per_atom": 0.7, "centre_eV": -5.71, "lower_mark_eV": -10.1, "upper_mark_eV": -3.1}, "N 2p": {"electrons_per_atom": 3.6, "centre_eV": -3.87, "lower_mark_eV": -9.1, "upper_mark_eV": -1.1}, "S 3p": {"electrons_per_atom": 3.9, "centre_eV": -3.37, "lower_mark_eV": -7.5, "upper_mark_eV": -0.4}}, "shares_within_0.3_eV_of_the_valence_band_top_percent": {"C 2p": 45, "S 3p": 45, "N 2p": 8, "H 1s": 1, "the rest": 1}, "shares_within_0.3_eV_of_the_conduction_band_bottom_percent": {"C 2p": 68, "S 3p": 14, "N 2p": 9, "H 1s": 1, "the rest": 8}, "shares_of_the_highest_filled_state_percent": {"S 3p": 48, "C 2p": 44, "N 2p": 6, "H 1s": 1, "the rest": 1}, "shares_of_the_lowest_empty_state_percent": {"C 2p": 75, "N 2p": 7, "S 3p": 7, "H 1s": 1, "the rest": 10}}, "structure": {"cell": {"a": 10.74, "b": 4.801, "c": 16.396, "beta": 105.43}, "sites": [["C", "4e", 0.0658, 0.072, 0.0094], ["C", "4e", 0.1165, 0.6659, 0.7374], ["C", "4e", 0.1603, 0.5989, 0.4758], ["C", "4e", 0.1514, 0.6331, 0.1869], ["C", "4e", 0.2128, 0.5398, 0.8009], ["C", "4e", 0.2804, 0.557, 0.1977], ["C", "4e", 0.3014, 0.222, 0.4113], ["C", "4e", 0.343, 0.6184, 0.8113], ["C", "4e", 0.3779, 0.6809, 0.2603], ["H", "4e", 0.0159, 0.6113, 0.7285], ["H", "4e", 0.0553, 0.2219, 0.4799], ["H", "4e", 0.0758, 0.5314, 0.1389], ["H", "4e", 0.1039, 0.1, 0.0778], ["H", "4e", 0.1256, 0.6317, 0.4077], ["H", "4e", 0.1771, 0.6976, 0.0068], ["H", "4e", 0.3046, 0.1024, 0.6575], ["H", "4e", 0.4779, 0.6198, 0.2701], ["N", "4e", 0.1927, 0.1528, 0.3586], ["S", "4e", 0.3212, 0.0501, 0.9961], ["S", "4e", 0.4408, 0.0646, 0.395]], "relaxed_in": "r²SCAN+rVV10", "starting_structure": "a measured one from the Crystallography Open Database"}, "ground_state": {"method": "r²SCAN+rVV10", "program": "our DFT code", "energy_above_hull_meV_per_atom": 171, "magnetic_order": "none"}, "notes_on_the_results": {"notes": ["What a shell has below the lowest energy that is counted, as in the 2s bands of N, O and F, is left out, so its count can be short. That limit may run through a band here, so the marks and centres of H 1s may depend on it.", "The remaining notes are on the crystal's structure and ground state.", "Its volume ends 6% smaller than in the measured structure from which it began. The calculation leaves out thermal and zero-point expansion."]}, "run_times": {"this_property": ["Our DFT code, r²SCAN+rVV10 single point with density of states (80 atoms, 45 k-points, 288-point k-mesh for the density of states): 4.9 min on 16 vCPUs (AMD EPYC)."]}}